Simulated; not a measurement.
{"formula": "AgGa4Al5", "space_group": "C2/m", "property": "orbital make-up of the electronic states", "method": {"name": "r²SCAN, with Löwdin's projections of the states", "program": "our DFT code", "known_error": "In our tests on 61 crystals, our DFT code and VASP agreed within 0.05 eV on a centre and 1 point on a share nine times in ten, but another choice of orbitals often changes a share by 10 to 60% of itself, and typically moves a centre by 0.1 eV, or by 0.3 for an early metal's d and 0.7 for a metal's p."}, "notes": ["Our DFT code projects the states on free atoms' orbitals, made orthogonal by Löwdin's method, and our own script averages over energy, so counts and shares are approximate.", "A shell's centre is the mean energy of the middle 80% of its filled states, over all its element's atoms, and its marks are the means around their 10% and 90% points. Its count includes its share of the bonds, so a formally empty shell has one too.", "Energies are from the Fermi level, and states are counted down to −12 eV, or −17 for Ga 4s, Ga 4p and Al 3p. A shell may have gaps between its marks, so its centre is a mean and needn't be a level. Weight in a distant band can pull a mark far out, and the centre too.", "Densities of states are of both spins, and are converged to about 5%, except beside narrow peaks and in dips. Those at the Fermi level are averaged over about 0.1 eV, so beside a steep edge they take in its tail.", "The rest of the states lies in shells that aren't named, such as most elements' outer s, or in no orbital, as between the atoms. Most metals' empty p shells aren't projected on, so their neighbours' counts and shares take in part of that weight."], "values": {"filled_shells": {"Ag 4d": {"electrons_per_atom": 9.8, "centre_eV": -5.87, "lower_mark_eV": -7.1, "upper_mark_eV": -4.4}, "Ga 4s": {"electrons_per_atom": 1.2, "centre_eV": -5.63, "lower_mark_eV": -10.6, "upper_mark_eV": -1.1}, "Ga 4p": {"electrons_per_atom": 2.0, "centre_eV": -4.53, "lower_mark_eV": -9.5, "upper_mark_eV": -0.8}, "Al 3p": {"electrons_per_atom": 2.0, "centre_eV": -4.67, "lower_mark_eV": -9.4, "upper_mark_eV": -0.9}}, "states_at_the_fermi_level_per_eV_per_atom": 0.31, "mean_states_per_eV_per_atom_in_ranges_from_the_fermi_level": {"−1.5 to 0 eV": 0.33, "−0.3 to 0 eV": 0.34, "0 to 0.3 eV": 0.34, "0 to 1.5 eV": 0.37}, "shares_at_the_fermi_level_percent": {"Al 3p": 33, "Ga 4p": 28, "Ga 4s": 12, "Ag 4d": 1, "the rest": 25}, "states_at_the_fermi_level_per_eV_per_atom_of_its_element": {"Ag 4d": 0.046, "Ga 4s": 0.096, "Ga 4p": 0.22, "Al 3p": 0.21}}, "structure": {"cell": {"a": 5.065, "b": 2.925, "c": 22.356, "beta": 94.15}, "sites": [["Ag", "2a", 0, 0, 0], ["Ga", "4i", 0.2005, 0, 0.601], ["Ga", "4i", 0.3984, 0, 0.1986], ["Al", "2d", 0, 0.5, 0.5], ["Al", "4i", 0.0985, 0, 0.2977], ["Al", "4i", 0.3013, 0, 0.9008]], "relaxed_in": "r²SCAN", "starting_structure": "a calculated one from the Alexandria database"}, "ground_state": {"method": "r²SCAN", "program": "our DFT code", "energy_above_hull_meV_per_atom": 75, "magnetic_order": "none"}, "notes_on_the_results": {"notes": ["Within 1.5 eV of the Fermi level the density of states, per eV and atom and averaged over about 0.1 eV, is highest (0.42) at the upper end of that range. Within 1.5 eV of the Fermi level it is lowest (0.27) at the lower end of that range.", "The remaining notes are on the crystal's structure and ground state.", "The crystal's structure is within 0.1 Å of space group R-3m."]}, "run_times": {"this_property": ["Our DFT code, r²SCAN single point with density of states (10 atoms, 588 k-points, 2,028-point k-mesh for the density of states): 33 s on 16 vCPUs (AMD EPYC)."]}}